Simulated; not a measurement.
{"formula": "Hf2MoC3", "space_group": "P-3m1", "property": "Bader charges", "method": {"name": "r²SCAN, with Bader's analysis of the density", "program": "our DFT code", "known_error": "In our tests on over 100 crystals, our DFT code's and VASP's mean charges of an element differed by 0.01 e in the median, and by about 0.3 e at most, in perchlorates, where our DFT code's match a calculation with all the electrons."}, "notes": ["Sites are numbered by element in the order of the structure's list, and are given only where an element's atoms differ by 0.05 e or more.", "A Bader charge is not an oxidation state: in a salt it's usually smaller, and in an alloy it also counts how the atoms share the space.", "Our own script averages the atoms' charges, and gives any maximum of the density on a bond between two like atoms of a non-metal or metalloid to those atoms.", "Electrons between the atoms, as in an electride, count as an atom's unless the density has a maximum there.", "The values leave out spin–orbit coupling."], "values": {"mean_charges_e": {"Hf": 2.06, "Mo": 1.48, "C": -1.87}, "charges_of_unlike_sites_e": {"C1": -2.08, "C2": -1.76}, "mean_basin_volumes_Å3": {"Hf": 10.7, "Mo": 11.7, "C": 12.3}}, "structure": {"cell": {"a": 3.212, "c": 7.838}, "sites": [["Hf", "2d", "1/3", "2/3", 0.3266], ["Mo", "1a", 0, 0, 0], ["C", "1b", 0, 0, 0.5], ["C", "2d", "1/3", "2/3", 0.8436]], "relaxed_in": "r²SCAN", "starting_structure": "a calculated one from the Open Quantum Materials Database"}, "ground_state": {"method": "r²SCAN", "program": "our DFT code", "energy_above_hull_meV_per_atom": 79, "magnetic_order": "none"}, "notes_on_the_results": {"notes": ["The remaining notes are on the crystal's structure and ground state.", "The crystal lies 79 meV per atom above another structure of this formula, one from our own calculations in space group P6_3/mmc."]}, "run_times": {"this_property": ["Our DFT code, r²SCAN single point with Bader charges (6 atoms, 1,125 k-points): 16 s on 4 vCPUs (AMD EPYC)."]}}